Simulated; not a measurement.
{"formula": "Ba5In4Te4S7", "space_group": "Imm2", "property": "relaxed structure and ground state", "method": {"name": "vdW-DF-cx", "program": "VASP 6.6.1", "in_general": "The crystal is relaxed with density functional theory in VASP, a plane-wave PAW code, using vdW-DF-cx, a nonlocal van der Waals functional, with spin. DFT starts from a learned potential's guess (PET-MAD or PET-OMat) where that lies near the starting structure, and from the starting structure too where the guess goes far. A few collinear magnetic orders are tried wherever a moment survives, and the relaxation keeps the starting symmetry unless such an order lowers it. All this is at 0 K, for perfectly ordered crystals, without zero-point energy, spin–orbit coupling or a Hubbard U. VASP gives the energies, forces and stresses, and our own optimiser moves the atoms and the cell, with the stress corrected for the finite cutoff.", "caveats": ["Spin–orbit coupling, which is left out, may narrow this gap. In our tests on 257 tellurides, pooled over methods from PBE and r²SCAN to hybrids and G₀W₀, it took 0.2 eV off the gap in the median, and up to 0.6."]}, "values": {"volume_Å3_per_atom": 30.91, "density_g_per_cm3": 5.05, "formation_energy_eV_per_atom": -1.362, "band_gap_eV": 1.2, "least_direct_gap_eV": 1.2, "magnetic_order": "none"}, "structure": {"cell": {"a": 4.372, "b": 38.775, "c": 7.294}, "sites": [["Ba", "2a", 0, 0, 0], ["Ba", "4d", 0, 0.1136, 0.1525], ["Ba", "4d", 0, 0.1846, 0.6518], ["In", "4d", 0, 0.3018, 0.6302], ["In", "4d", 0, 0.4453, 0.0077], ["Te", "4d", 0, 0.0904, 0.6554], ["Te", "4d", 0, 0.2416, 0.0547], ["S", "2b", 0, 0.5, 0.1845], ["S", "4d", 0, 0.3423, 0.8863], ["S", "4d", 0, 0.3482, 0.3967], ["S", "4d", 0, 0.4473, 0.669]], "relaxed_in": "vdW-DF-cx", "starting_structure": "a measured one from the Crystallography Open Database", "before_relaxation": {"space_group": "Imm2", "cell": {"a": 4.376, "b": 39.11, "c": 7.345}, "sites": [["Ba", "2a", 0, 0, 0], ["Ba", "4d", 0, 0.1141, 0.1521], ["Ba", "4d", 0, 0.1851, 0.652], ["In", "4d", 0, 0.3017, 0.6329], ["In", "4d", 0, 0.4457, 0.0138], ["Te", "4d", 0, 0.0891, 0.6554], ["Te", "4d", 0, 0.2405, 0.0737], ["S", "2b", 0, 0.5, 0.1836], ["S", "4d", 0, 0.3414, 0.8857], ["S", "4d", 0, 0.3464, 0.3995], ["S", "4d", 0, 0.4477, 0.6741]]}}, "measured": ["Measured at an unlisted temperature: a = 4.376 Å, b = 39.110 Å and c = 7.345 Å (Tan et al., Dalton Transactions, 2015; COD 7034476). The relaxed volume is 1.6% smaller. In the measured cell, the relaxed fractional coordinates put every atom within 0.13 Å of its measured place."], "notes_on_the_results": {"notes": ["Relaxed Ba₅In₄Te₄S₇: space group Imm2, 20 atoms in the primitive cell, 30.91 Å³ per atom, 5.05 g/cm³", "Neighbours: Ba1 has 6 S (2 at 3.17 and 4 at 3.24 Å) and 2 Te at 4.31 Å. Ba2 has 6 S (2 at 3.22, 2 at 3.23 and 2 at 3.26 Å) and 2 Te at 3.74 and 3.78 Å. Ba3 has 4 S at 3.10 Å and 4 Te (1 at 3.65, 2 at 3.67 and 1 at 3.68 Å). In1 has 2 S at 2.44 and 2.48 Å (93° apart) and 2 Te at 2.81 Å [InS₂Te₂, with angles of 93, 102, 107 and 122°]. In2 has 2 S at 2.47 and 2.48 Å (120° apart) and 2 Te at 2.80 Å [InS₂Te₂ tetrahedron, angles 103 to 120°]. Te1 has 2 In at 2.80 Å (103° apart) and 4 Ba (3 at 3.65 to 3.78 and 1 at 4.31 Å). Te2 has 2 In at 2.81 Å (102° apart) and 3 Ba (2 at 3.67 and 1 at 3.68 Å). S1 has 2 In at 2.48 Å (117° apart) and 2 Ba at 3.17 Å. S2, S3 and S4 have 1 In at 2.44 to 2.48 Å and 4 Ba at 3.10 to 3.26 Å. The shortest Ba–In distance is 3.94 Å.", "Formation energy: −1.362 eV per atom, from bcc Ba (space group Im-3m), tetragonal In (space group I4/mmm), trigonal Te (space group P3_121) and orthorhombic S₈ (space group Fddd).", "Magnetism: no moments survive from a start with parallel spins.", "Band gap (vdW-DF-cx): 1.20 eV, direct, at Γ. The valence bands are as high at the zone-boundary point k = (0, 1, 0), to within 0.01 eV. Spin–orbit coupling, which is left out, may narrow this gap. In our tests on 257 tellurides, pooled over methods from PBE and r²SCAN to hybrids and G₀W₀, it took 0.2 eV off the gap in the median, and up to 0.6. Here k is in the reciprocal axes of the conventional cell."]}, "run_times": {"this_calculation": ["VASP, vdW-DF-cx single point, 2 runs (20 atoms): 2.8 min (48 k-points) and 3.2 min (15 k-points, spin-polarised, light settings) on 32 vCPUs (AMD EPYC).", "The learned potential PET-OMat, finite-difference Hessian to precondition DFT's relaxation (20 atoms): 9 s on 4 vCPUs (AMD EPYC).", "VASP, vdW-DF-cx relaxation (20 atoms, 15 k-points, 4 steps): 5.5 min on 32 vCPUs (AMD EPYC).", "VASP, vdW-DF-cx single point with band energies (20 atoms, 36 k-points, bands at 46 k-points): 5.6 min on 32 vCPUs (AMD EPYC).", "Together these used 9.1 vCPU-hours."]}}